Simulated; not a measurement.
{"formula": "TiPO4", "space_group": "Cmcm", "property": "electric field gradients and quadrupole couplings", "method": {"name": "r²SCAN+U (U = 1.4 eV on Ti)", "program": "dft", "known_error": "In our tests on 74 crystals, none a known magnet or with a U, 83 quadrupole couplings lay typically 10% from the measured ones, but small ones can be far off, and in four salts with nearly degenerate d orbitals Fe's Mössbauer splittings were mostly 1.6 to 3 times too large."}, "notes": ["The gradients are for atoms at rest. Vzz is the tensor's principal value of largest size. A coupling is the size of eQVzz/h, for the isotope's tabulated quadrupole moment Q (Stone, IAEA, INDC(NDS)-0833, 2021). A site's number counts its element's sites in the structure's order.", "The gradients are those of the magnetic state, whose order, uneven filling of the orbitals or slight distortion can give a site a gradient or an asymmetry that the structure's symmetry forbids. Where it makes a site's atoms differ, the largest is given. An NQR line leaves out the hyperfine field of that order, which would split it.", "The remaining notes are on the crystal's structure and ground state.", "r²SCAN+U can choose the wrong magnetic order, or give one to a crystal that really has none.", "A U can give moments to a compound with one d electron that really has none, as it does the metal SrVO₃, and VO₂, whose ions really pair."], "caution": "Some of these results are doubtful; see the notes after them.", "values": {"sites": {"Ti": {"Vzz_1e21_V_per_m2": -4.54, "asymmetry": 0.54, "Vzz_axis": "at 49° to its shortest bond (to O)", "isotope": "49Ti", "quadrupole_coupling_size_MHz": 27.1, "highest_NQR_line_MHz": 5.63}, "P": {"Vzz_1e21_V_per_m2": 0.6, "asymmetry": 0.97}, "O1": {"Vzz_1e21_V_per_m2": 8.95, "asymmetry": 0.26, "isotope": "17O", "quadrupole_coupling_size_MHz": 5.54, "highest_NQR_line_MHz": 1.64}, "O2": {"Vzz_1e21_V_per_m2": 9.17, "asymmetry": 0.51, "isotope": "17O", "quadrupole_coupling_size_MHz": 5.68, "highest_NQR_line_MHz": 1.63}}}, "structure": {"cell": {"a": 5.305, "b": 7.934, "c": 6.433}, "sites": [["Ti", "4a", 0, 0, 0], ["P", "4c", 0, 0.3495, 0.25], ["O", "8f", 0, 0.2423, 0.0541], ["O", "8g", 0.2411, 0.4616, 0.25]], "relaxed_in": "r²SCAN+U (U = 1.4 eV on Ti)", "starting_structure": "a measured one from the Crystallography Open Database"}, "ground_state": {"method": "r²SCAN+U", "program": "dft", "energy_above_hull_meV_per_atom": 0, "magnetic_order": "antiferromagnetic"}, "notes_on_the_results": {"notes": ["Where the asymmetry is near 1, Vzz's sign and axis say little.", "The remaining notes are on the crystal's structure and ground state.", "The electrons with a U may settle in several states, and this is the lowest that a search found in this cell."]}, "run_times": {"this_property": ["r²SCAN+U single point with electric field gradients (24 atoms, 144 k-points, spin-polarised): 14 s on 16 vCPUs (AMD EPYC)."]}}